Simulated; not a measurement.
{"property": "local vibrational modes of a defect", "host": "bulk hexagonal BN", "formula": "BN", "defect": "an interstitial H", "symbol": "H_i", "charge": "+1", "space_group_of_the_host": "P6_3/mmc", "series": ["Local modes of an interstitial atom in bulk hexagonal BN", "Local modes of H_i in bulk hexagonal BN, by charge", "Local modes of H_i(+1) across hosts"], "method": "Every value is calculated by DFT, and not measured, in the plane-wave PAW program VASP 6.6.1, and is in the meta-GGA r²SCAN unless it's under another method's name. The cell has 96 sites, on the measured lattice (Wyckoff, Crystal Structures, volume 1, 1963), with one mean-value k-point, a cutoff of 500 eV and the PAW files B_GW, H_GW and N_GW_new. Its charge has a uniform background, and its forces no correction for that. Each run began with a rough one in PBEsol, from neutral atoms, whose mismatch in charge can set off a BRMIX warning there. The form and spin that it starts from were the lowest at this charge in HSE06, in a search of many sites, shapes and spins in our DFT code, on an earlier build, in which this charge is stable for some Fermi levels. That leaves out states whose carrier spreads into the host's bands. Such a search misses a lower form in about 4% of cases. r²SCAN relaxed that start, and moved the light atom (H#1) by ±0.02 Å along three axes. The other force constants began as the perfect supercell's in r²SCAN, with guessed springs for new bonds. Those that a local mode needs were then calculated, by further moves along it, until at least 95% of it lay along calculated moves. That analysis is by our own code. To compare methods, the screened hybrid HSE06 and the GGAs PBEsol and RPBE were each set to relax the defect in that cell, and to move it there along the highest of those modes, up to three (only the highest of a degenerate set), allowing for a small change in their shape. All keep that one lattice. Each method's own would change its values. A stretch's anharmonic levels solve Schrödinger's equation on r²SCAN's curve along that mode alone. That leaves out its coupling to bends, rotation and the neighbours' own motion, which matters most for H between two atoms or in a strong hydrogen bond. There is no dispersion term, spin–orbit coupling, temperature or zero-point expansion of the lattice.", "lab_check": "For modes of H, r²SCAN passed a check against 43 measured lines, mostly stretches, in Si, Ge, III–V and II–VI compounds and oxides. Taking the anharmonic fundamental where one is given, it was 3.3% off on average and 12% at worst, and its changes between defects in one host were 15% off, with the right sign in all 61 that were over 3%. Ten of those stretches have only a harmonic value, which was 5% too high on average. With the same anharmonic shifts, HSE06 was about 4% off (mostly too high), PBEsol 6% (mostly too low) and RPBE 3%. Over both H and heavier atoms, 45 isotope shifts were 4.6% off. Most of the measured lines were read in abstracts, reviews and tables, and no mode in a gap of the host's bands was among them.", "known_error": "In 95 defects in oxides, nitrides and other crystals with wide gaps, a cell of about twice this size changed local modes by 0.5% on average and 2.6% at most, but for one that relaxed otherwise. A 2×2×2 k-mesh changed those of about 120 defects by 0.2% on average and 3% at most. Harder PAW files at 950 eV changed 115 defects' modes by 0.5% on average and 7% at most. Moving every atom changed three defects' by at most 0.2%. A mode near a band's edge can count as local in one cell and not in another, and one can be missed if it's weakly localised, above all in a gap, or if it lies mostly on a displaced neighbour. Under 1,000 cm⁻¹ HSE06's values, which come from its forces, are now and then rough. ", "definitions": "A local mode here lies outside the perfect crystal's phonon bands (over 1% above their top, or in a gap and 2.5% clear of them), and has at least 30% of its kinetic energy on the light atoms and their neighbours. The defect's other atoms may have modes of their own, which are given apart, and only where they were calculated and lie over 2% above the bands. The point group is that of the atoms within about 3 Å of the defect, to 0.05 Å. Modes that it makes degenerate are given as one, at their mean, since the cell's shape and its k-points can split them, and can lower the point group too. Wavenumbers are harmonic unless they're called anharmonic, and are for each element's commonest isotope. Whether a mode shows in infrared absorption or Raman scattering isn't calculated. A light atom's force constants and own wavenumbers are with every other atom held, along its three principal axes, and aren't lines of a spectrum. Its quartiles are those of the wavenumbers among which its kinetic energy along that axis is shared once all atoms move. Inside the host's bands these are rough, since they rest mostly on the perfect crystal's force constants, and are no sharp lines. A small v is a vacancy.", "structure_in_r²SCAN": {"shape": "One H lies between the sites, with 1 N at 1.04 Å.", "point_group": "C3v", "atoms_Å": {"H#1": "0.000 0.000 0.000", "N#2": "-0.005 0.002 -1.040", "N#3": "1.221 0.728 2.059"}, "largest_force_left_eV/Å": 0.008}, "electrons_in_r²SCAN": {"net_spin_μB": 0, "least_gap_within_one_spin_at_the_k_point_eV": 4.62, "energies_of_other_net_spins_above_it_unrelaxed_eV": {"2 μB": 4.62}}, "top_of_the_host's_phonon_bands_in_r²SCAN": "1541 cm⁻¹, from the force constants of a perfect cell of 168 sites. Those lack the long-range field of the longest longitudinal optical waves, which may lie higher, or in a gap. Without that field a gap among the optical bands can also close, and a mode in it then isn't listed.", "local_modes": [{"r²SCAN_wavenumber_cm⁻¹": 3173, "degeneracy": 1, "lies": "106% above the host's phonon bands", "motion": "It mainly stretches N#2–H#1.", "shares_of_its_kinetic_energy": {"H#1": 0.94, "N#2": 0.06}, "moves_for_a_longest_of_1": {"H#1": "0.00 0.00 1.00", "N#2": "0.00 0.00 -0.07"}, "changes_of_bonds_with_those_moves": {"H#1–N#2": 1.07}, "direction_of_H#1's_move": "0° from the c axis", "isotopes_in_r²SCAN": [{"change": "D in place of H at H#1", "wavenumber_cm⁻¹": 2311, "shift_cm⁻¹": -862.0, "ratio_of_H's_to_D's": 1.373}, {"change": "¹⁵N in place of ¹⁴N at N#2", "wavenumber_cm⁻¹": 3167, "shift_cm⁻¹": -6.1}], "anharmonic_in_r²SCAN": {"fundamental_cm⁻¹": 2989, "change_from_the_harmonic_%": -5.8, "first_overtone_cm⁻¹": 5783, "fundamental_with_D_cm⁻¹": 2215, "ratio_of_H's_to_D's": 1.35, "change_in_N#2–H#1_in_Å_and_energy_in_eV": ["-0.270 2.497", "-0.135 0.436", "0.000 0.000", "0.135 0.236", "0.270 0.709", "0.406 1.205", "0.541 1.638"]}, "by_method_cm⁻¹": {"r²SCAN": 3173, "HSE06": 3225, "PBEsol": 3001, "RPBE": 3102}, "methods'_range_as_%_of_their_mean": 7.2}], "light_atoms_in_r²SCAN": [{"atom": "H#1", "neighbours_Å": {"N#2": 1.04}, "nearest_N_O_or_F_that_it_faces": "N#3, at 2.50 Å from it and 3.41 Å from N#2, with an angle of 146° at the H", "principal_axes": [{"axis": "0.00 0.00 1.00", "force_constant_eV/Å²": 35.2, "own_wavenumber_cm⁻¹": 3081, "quartiles_cm⁻¹": [3170, 3170, 3170]}, {"axis": "0.82 -0.57 0.00", "force_constant_eV/Å²": 3.67, "own_wavenumber_cm⁻¹": 995, "quartiles_cm⁻¹": [980, 1050, 1110]}, {"axis": "0.57 0.82 0.00", "force_constant_eV/Å²": 3.65, "own_wavenumber_cm⁻¹": 992, "quartiles_cm⁻¹": [970, 1050, 1100]}], "harmonic_zero_point_energy_saved_by_D_meV": 89}], "bonds_by_method_Å": {"H#1–N#2": {"r²SCAN": 1.04, "HSE06": 1.038, "PBEsol": 1.058, "RPBE": 1.046}, "H#1···N#3": {"r²SCAN": 2.502, "HSE06": 2.504, "PBEsol": 2.462, "RPBE": 2.485}}, "host_crystal": {"primitive_cell_Å": ["2.5040 0.0000 0.0000", "-1.2520 2.1685 0.0000", "0.0000 0.0000 6.6610"], "supercell_matrices": {"96 sites": [[3, 0, 1], [-3, 0, 1], [-2, -4, -1]]}}, "run_times": ["r²SCAN relaxation, force constants and local modes, in VASP, in the small cell (97 atoms): 1,259 s on 16 vCPUs (AMD EPYC).", "HSE06 relaxation and displacements, in VASP, in the small cell (97 atoms): 868 s on 16 vCPUs (AMD EPYC).", "PBEsol relaxation and displacements, in VASP, in the small cell (97 atoms): 193 s on 16 vCPUs (AMD EPYC).", "RPBE relaxation and displacements, in VASP, in the small cell (97 atoms): 148 s on 16 vCPUs (Intel Xeon).", "r²SCAN single point at another spin, in VASP, in the small cell (97 atoms): 133 s on 16 vCPUs (AMD EPYC)."]}